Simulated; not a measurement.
{"formula": "BaZnSnF6", "space_group": "P3", "property": "second-order optical susceptibility", "method": {"name": "r²SCAN perturbation theory to third order, for the electrons at low frequency with the ions held", "program": "The DFT code, with our own scripts for the figures over directions", "known_error": "In our tests on 17 crystals with gaps over 1.5 eV in r²SCAN, a main entry was typically 15% from the one measured with infrared light and at worst 3 times it, in NaNO₂, and small entries were far rougher."}, "notes": ["The response has local fields but no excitons, and keeps r²SCAN's own gap, which is about 4.9 eV on its k-mesh, though a mesh can miss the band edges.", "d is half of χ⁽²⁾, in Voigt's notation with x along a and z along c. Symmetry, and Kleinman's at low frequency, gives the entries that aren't listed, and all change sign in the inverted crystal.", "A powder's d is Kurtz and Perry's root mean square over orientations, which ignores phase matching. The largest d is a size, without its sign.", "Miller's ratio is the powder's d over the cube of the mean linear susceptibility.", "Where a cation has a lone pair, as Pb, Bi and Sn can, r²SCAN can greatly overstate the polar distortion, as it did in PbTiO₃ and Sn₂P₂S₆.", "The values leave out spin–orbit coupling.", "The remaining notes are on the crystal's structure and ground state.", "The gap of a halide in r²SCAN is typically 25 to 35% too narrow, by our tests."], "structure": {"cell": {"a": 5.852, "c": 4.541}, "sites": [["Ba", "1a", 0, 0, 0], ["Zn", "1b", "1/3", "2/3", 0.3567], ["Sn", "1c", "2/3", "1/3", 0.4383], ["F", "3d", 0.1032, 0.7852, 0.5371], ["F", "3d", 0.4678, 0.0173, 0.1078]], "relaxed_in": "r²SCAN", "starting_structure": "a calculated one from the Alexandria database"}, "values": {"powder_d_pm_per_V": 0.34, "largest_d_with_pump_and_harmonic_polarised_alike_pm_per_V": 0.74, "light_polarised_for_that_d": "along c", "d_pm_per_V": {"d33": -0.74, "d31": 0.19, "d11": -0.12, "d22": 0.11}, "refractive_indices_for_light_polarised": {"across c": 1.701, "along c": 1.624}, "miller_ratio_pm_per_V": 0.057}, "ground_state": {"method": "r²SCAN", "program": "dft", "energy_above_hull_meV_per_atom": 49, "magnetic_order": "none"}, "run_times": {"this_property": ["r²SCAN DFPT Raman tensors and χ⁽²⁾ with their ground state (9 atoms, 36 k-points, 80-point k-mesh for the density and further k-points of its own for the field's response): 27 s on 16 vCPUs (AMD EPYC)."]}}